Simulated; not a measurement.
{"formula": "Cs2CeCl6", "space_group": "P-3m1", "property": "large polarons", "method": {"name": "r²SCAN+rVV10, by Fröhlich's model and Feynman's solution of it, from the band masses, the Born charges and the vibrations at Γ, with the response to a field in r²SCAN", "program": "dft", "known_error": "In our tests on six simple semiconductors and halides, the electrons' coupling lay within 20% of the value that follows from measurements in five (listed by Devreese, arXiv:cond-mat/0004497) and was half of it in CuCl (whose measured phonon we took from memory), and holes, edges of d or f bands and compounds of Pb, Bi or Po weren't tested."}, "notes": ["A semilocal functional puts the empty 4f levels of Ce too low, which tends to make the screening too strong. An electron in those levels may really stay on one atom, which the model leaves out.", "Masses are in electron masses, at the polar phonons' energy from each band edge, and α is the Fröhlich coupling. The model leaves out short-range forces, which can trap a carrier whatever its α.", "Here k is in the reciprocal vectors of the cell that is given.", "The remaining notes are on the crystal's structure and ground state.", "The gap of a halide in r²SCAN+rVV10 is typically 25 to 35% too narrow, by our tests."], "caution": "Some of these results are doubtful; see the notes after them.", "values": {"electron_frohlich_coupling": 66.6, "electron_polaron_binding_meV": null, "electron_polaron_mass_m_e": null, "hole_frohlich_coupling": null, "hole_polaron_binding_meV": null, "hole_polaron_mass_m_e": null, "mean_longitudinal_polar_phonon_meV": 19}, "structure": {"cell": {"a": 7.43, "c": 5.969}, "sites": [["Cs", "2d", "1/3", "2/3", 0.2633], ["Ce", "1a", 0, 0, 0], ["Cl", "6i", 0.1696, 0.8304, 0.757]], "relaxed_in": "r²SCAN+rVV10", "starting_structure": "a calculated one from the Materials Project"}, "ground_state": {"method": "r²SCAN+rVV10", "program": "dft", "energy_above_hull_meV_per_atom": 0, "magnetic_order": "none"}, "notes_on_the_results": {"notes": ["ε∞ is 3.14 and ε₀ is 6.51, and 1/ε∞ − 1/ε₀, as a mean over directions, is 0.165. The longitudinal polar modes that screen most lie between 9 and 38 meV. One mean stands for them only roughly.", "Electrons, at A: the conductivity mass is 170, and α uses ⟨√m⟩² = 210. Summed over the polar modes, α is 66.60, and with a mean phonon of 19 meV the length √(ħ/2mω) is 1.0 Å. The polaron is bound by 8950 meV, and its mass is 110000000. With the band's anisotropy, the coupling is taken to add to the polaron's mass as α = 75.80 would in a round band. By direction and band, the masses run from about 110 to 390 or more, so one mass stands for them only roughly. The polaron's binding and mass count as no value, since so strongly coupled a carrier may well trap itself and hop, which a large polaron's model doesn't describe.", "Holes, at Γ: the conductivity mass is 2.0, and α uses ⟨√m⟩² = 2.0. Summed over the polar modes, α is 6.61, and with a mean phonon of 19 meV the length √(ħ/2mω) is 9.9 Å. The polaron is bound by 143 meV, and its mass is 22. The polaron's binding and mass are unsure, since so strongly coupled a carrier may well trap itself and hop, which a large polaron's model doesn't describe. None of these numbers for the holes counts as a value, since in r²SCAN+rVV10 another valley at a point near k = (0, 0.3, 0.33), or a flat stretch of the band, lies within 0.05 eV of their edge, and the model leaves that out."]}, "run_times": {"this_property": ["r²SCAN+rVV10 finite-difference Γ-point phonons with their ground state (9 atoms, 80 k-points): 4.1 min on 16 vCPUs (AMD EPYC).", "r²SCAN DFPT permittivity and Born charges with their ground state (9 atoms, 80 k-points, 96-point k-mesh for the field's response in a reduced basis, 10×10×10 k-mesh for the sum of the electric susceptibility): 2.0 min on 16 vCPUs (AMD EPYC).", "r²SCAN+rVV10 single point with band energies, 4 runs (9 atoms, 36 k-points): from 8 s (bands at 12 k-points) to 16 s (bands at 56 k-points) on 4 vCPUs (AMD EPYC), summing to 51 s.", "Together these used 1.7 vCPU-hours."]}}